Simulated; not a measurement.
{"formula": "SiO2", "space_group": "P3_221", "property": "point defect", "of": {"defect": "interstitial Ar"}, "method": {"name": "DD-RSH-CAM supercell at one k-point, with the atoms relaxed from where r²SCAN left them after a search in PBEsol, and corrected for its size", "program": "VASP 6.6.1, with our DFT code for the band gap and the permittivities, and pydefect 0.10.1 for the correction", "known_error": "This sort of defect wasn't checked systematically, but donors' levels deeper than 0.1 eV were 0.4 eV from measured ones on average, and anion vacancies' 0.2 eV; those tests had no relaxation in the hybrid. This method failed a later check on impurities of many sorts, though it would have passed without the cases in Ge. It missed 6 of 24 measured levels, and we allowed at most a fifth. With each missed one put at a band edge, it was off by 19% of the gap on average, and a guess of mid-gap by 28%. That leaves out 82 more, which it hadn't settled or hadn't been run for. Of the 17 in hosts other than Ge it missed 3, and was off by 14%, against that guess's 25%."}, "notes": ["Charges from +2 to −2 were calculated, in a supercell of 72 atoms whose images lie 9.8 Å apart. There, at one mean-value k-point, away from Γ, VASP relaxed 14 defect structures with PBEsol, and then, with r²SCAN, the best at each charge that the defect held. A relaxation stops, often at its first step in the second functional, once it is predicted to gain under 4 meV more in the first or 8 meV in the second, and that gain is counted. One that runs out of steps may have up to 50 meV left. The size correction (after Kumagai and Oba) uses a static permittivity of 4.4 to 4.6 by axis.", "Only its likeliest places were calculated, so a lower one may have been missed. Only the nearest neighbours are listed, so longer bonds may be left out.", "The remaining notes are on the crystal's structure and ground state.", "The gap in r²SCAN is typically 20 to 30% too narrow, by our tests."], "caution": "Some of these results are doubtful; see the notes after them.", "structure": {"cell": {"a": 4.923, "c": 5.418}, "sites": [["Si", "3a", 0.4693, 0, "2/3"], ["O", "6c", 0.1448, 0.7315, 0.5483]], "relaxed_in": "r²SCAN", "starting_structure": "a measured one from the Crystallography Open Database"}, "values": {"stable_charges": null, "transition_levels": null}, "ground_state": {"method": "r²SCAN", "program": "our DFT code", "energy_above_hull_meV_per_atom": 0, "magnetic_order": "none"}, "notes_on_the_results": {"notes": ["The defect's levels aren't settled, since at a charge of +2 and −2 the whole cell rearranged. Started from the same rearrangement, the perfect supercell gains nothing that matters in PBEsol, so the rearrangement is the defect's own, and reaches too far for this cell. The study goes on without counting those runs of the defect, so none of the numbers below is settled. That leaves no calculated state at a charge of +2 and −2, though one there may be stable. It may lie far lower, so any formation energy below may be far too high, and any charge beyond those that were calculated is a guess.", "VASP then relaxed the perfect cell and one of the defect's structures in DD-RSH-CAM, on the same lattice. The perfect cell's atoms moved by up to 0.12 Å, which gained 1.12 eV, and the defect's structures were given the same moves beforehand. The valence-band top is the perfect cell's highest level, moved by r²SCAN's step from its k-point to the true top. The gap of 10.94 eV is DD-RSH-CAM's by our DFT code on r²SCAN's structure, plus the 0.09 eV by which relaxing widened it at the cell's k-point. DD-RSH-CAM's share of exact exchange falls from 100% at short range to 42% at long range, which is the inverse of the crystal's electronic permittivity, and is half way between at 0.3 Å.", "The states that are counted give no level in the gap.", "Counting from the valence-band top, the study from r²SCAN's energies, in HSE06's gap of 7.8 eV, has no level in the gap.", "At a charge of 0, it has 8 O at 2.57 to 2.90 Å and 4 Si at 2.81 to 3.10 Å, and 2 O atoms have moved 0.7 to 0.8 Å away from it.", "The defect's own relaxation in DD-RSH-CAM gained 0.23 eV at 0.", "At a charge of +2, 0 and −2 at least one starting structure didn't settle, or rearranged the whole cell, and is left out.", "No functional gave this defect settled charges or levels, so there are none to compare.", "Across a series of dopants between the atoms in this crystal, r²SCAN and HSE06 agree on the trend of the levels that both give as values. Among 7 dopants, 26 pairs of those levels have the same charges and lie at least 5% of the gap apart in some functional, and both put 26 of these pairs in the same order. That leaves out any level that one of them doesn't settle, on which they may agree less. On whether a dopant can turn positive, negative, both or neither anywhere in the gap, they agree for 8 of the 8 whose stable charges both give. DD-RSH-CAM has too few of those levels to be compared."]}, "run_times": {"this_property": ["Our DFT code, r²SCAN DFPT permittivity and Born charges with their ground state (9 atoms, 5×5×5 k-mesh, further k-points of its own for the field's response): 7 s on 4 vCPUs (AMD EPYC 9R45).", "Our DFT code, RPA@r²SCAN dielectric matrix at one q-point with its ground state (9 atoms, 9 k-points, 1,021 empty bands, 150 eV screening cutoff): 10 s on 16 vCPUs (AMD EPYC).", "Our DFT code, DD-RSH-CAM single point (9 atoms, 4×4×4 k-mesh): 12 s on 16 vCPUs (AMD EPYC).", "Our DFT code, DD-RSH-CAM's screened stand-in single point with band energies (9 atoms, 4×4×4 k-mesh, bands at 3 k-points): 17 s on 16 vCPUs (AMD EPYC).", "Our DFT code, r²SCAN single point (9 atoms, 5×5×5 k-mesh): 3 s on 4 vCPUs (AMD EPYC).", "Our DFT code, HSE06 single point with band energies (9 atoms, 4×4×4 k-mesh, bands at 3 k-points): 11 s on 16 vCPUs (AMD EPYC).", "Our DFT code, r²SCAN single point with band energies (9 atoms, 180 k-points, bands at 4 k-points): 4 s on 4 vCPUs (AMD EPYC).", "Our DFT code, r²SCAN DFPT Γ-point phonons, permittivity and Born charges with their ground state (9 atoms, 5×5×5 k-mesh, further k-points of its own for the field's response): 11 s on 16 vCPUs (AMD EPYC).", "pydefect, finite-size charge corrections, 10 runs: 2 s each on 4 vCPUs (AMD EPYC), summing to 20 s.", "Its runs, timed or not, include those on the perfect crystal, and the semilocal search for the defect's structures."]}}